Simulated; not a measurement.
{"title": "W dissolved in IrO₂", "series": ["Guests in IrO₂, between the sites", "Guests in IrO₂, on the Ir site", "W in conducting borides, oxides and phosphides, between the sites", "W in conducting borides, oxides and phosphides, on a metal's site"], "method": "Plane-wave PAW DFT in our DFT code, in a neutral periodic cell of the ideal crystal, of fixed size, at 0 K, with no zero-point energy or spin–orbit coupling. The learned potential PET-MAD-S 1.6 proposed starting structures, and gives none of the values. r²SCAN relaxed them with quicker settings: a 2×2×2 k-mesh, a smearing of 0.2 eV, coarser grids, larger cores for a host's late metals, and plane waves that fade out around 390 eV. r²SCAN's energies are single points at those structures, on a 5×5×5 mesh (interpolated from a coarser one) with that cutoff at 570 eV and a search for lower electronic and magnetic states, and are extrapolated from a smearing of 0.1 eV to none. PBEsol, RPBE and optB86b-vdW gave single points on the coarse mesh, with spin only where r²SCAN has moments and with those structures stretched to each one's own lattice, and take r²SCAN's correction for the mesh.", "definitions": "A solution energy is that of putting one guest atom in the crystal, and is positive where that costs energy. The guest comes from body-centred cubic W. A removed host atom goes to a reservoir at either of two limits. Each is where the host meets that pure element (face-centred cubic Ir; O₂ gas) or, if that comes first, where the other element's vacancies cost nothing. Each method has its own limits, which are named as in r²SCAN. These are outer bounds, which ignore antisites, the host's other compounds and any that the guest would form. A relaxation volume is by how much the defect would swell the crystal at a fixed shape (which the bulk modulus also assumes), from the cell's pressure. The strain energy is roughly what that swelling would take off the solution energy, and hasn't been taken off. A route's highest saddle includes the making of any vacancy, and so is its activation energy in equilibrium, along its easiest direction. Routes and sites that aren't listed aren't compared, and may be lower.", "known_errors": "These solution energies haven't been checked against measurements. Interstitials' barriers in compounds haven't been checked against measurements. In compounds, activation energies were on average 51% off the measured ones, and 9 of 10 were too high. That misses our mark for the values. In tests, a final mesh 1.6 times as dense moved 9 solution energies by 0.03 eV on average (0.9% of their size, and 0.06 eV at most). Cells of twice the size moved 15 solution energies by 0.05 eV on average (1.4% of their size, and 0.19 eV at most). VASP in our DFT code's place moved 9 solution energies by 0.01 eV on average (0.3% of their size, and 0.03 eV at most).", "doubts": ["Some of these results are doubtful; see the notes after them."], "host": {"name": "IrO₂", "structure": "rutile", "space_group": "P4_2/mnm (136)", "r²SCAN lattice constants, Å": [4.488, 4.488, 3.161], "r²SCAN bulk modulus, GPa": 305, "supercell": "144 sites, at least 12.69 Å from their images", "formation energy, eV per atom": {"r²SCAN": -0.95, "PBEsol": -0.88, "RPBE": -0.61, "optB86b-vdW": -0.95}, "r²SCAN mean Bader charges, e": {"Ir": 1.86, "O": -0.93}, "r²SCAN chemical potentials, in eV from the pure elements'": {"Ir-rich": {"Ir": 0.0, "O": -1.43}, "O-rich": {"Ir": -2.86, "O": 0.0}}}, "sites": {"on the Ir site": {"solution energy, eV": {"against pure Ir": {"r²SCAN": -3.58, "PBEsol": -3.14, "RPBE": -3.35, "optB86b-vdW": -3.33}, "Ir-rich": {"r²SCAN": -3.58, "PBEsol": -3.14, "RPBE": -3.35, "optB86b-vdW": -3.33}, "O-rich": {"r²SCAN": -6.43, "PBEsol": -5.79, "RPBE": -5.18, "optB86b-vdW": -6.17}}, "agreement": "r²SCAN, PBEsol, RPBE and optB86b-vdW put its value against pure Ir from -3.58 to -3.14 eV, a spread of 12% of r²SCAN's value.", "in r²SCAN": {"guest's nearest atoms' distances, Å": {"O": [1.93, 1.93, 1.93, 1.93, 1.94, 1.94]}, "guest's Bader charge, e": 3.02, "guest's Bader volume, Å³": 9.1, "guest's moment, μB": 0.0, "relaxation volume, Å³": 2.7, "those distances in the perfect crystal, Å": {"O": [1.96, 1.96, 1.99, 1.99, 1.99, 1.99]}, "guest's distance from the site, Å": 0.0, "largest move of a host atom, Å": 0.1, "strain energy of the fixed cell, eV": 0.0, "atoms around the guest (x y z from it, Å)": "O -0.87 0.87 1.48; O 0.87 -0.87 1.48; O -0.87 0.87 -1.48; O 0.87 -0.87 -1.48; O 1.37 1.37 0.00; O -1.37 -1.37 0.00; Ir 0.00 0.00 3.15; Ir 0.00 0.00 -3.15; O 3.14 -1.41 0.00; O 1.41 -3.14 0.00; O -3.14 1.41 0.00; O -1.41 3.14 0.00"}}, "added, as an interstitial": {"solution energy, eV": {"r²SCAN": 2.44, "PBEsol": 2.87, "RPBE": 2.6, "optB86b-vdW": 2.54}, "agreement": "r²SCAN, PBEsol, RPBE and optB86b-vdW put it from 2.44 to 2.87 eV, a spread of 18% of r²SCAN's value.", "in r²SCAN": {"form": "The guest is on a site of Ir, 0.11 Å from its centre. An atom of Ir (2.4 Å from the guest) lies off the sites, 2.01 Å from an atom of O.", "guest's nearest atoms' distances, Å": {"O": [1.89, 1.91, 1.95, 2.0, 2.1, 2.17], "Ir": [2.4]}, "guest's Bader charge, e": 2.7, "guest's Bader volume, Å³": 9.5, "guest's moment, μB": 0.0, "relaxation volume, Å³": 16.5, "atoms around the guest (x y z from it, Å)": "O 1.39 1.28 -0.06; O -0.88 0.78 1.50; O -0.86 0.76 -1.57; O 0.89 -0.91 1.54; O -1.60 -1.36 0.05; O 1.02 -0.77 -1.75; Ir 0.04 -2.26 -0.82; Ir -0.03 -0.10 3.14; Ir -0.01 -0.04 -3.28; O -1.42 3.02 -0.06; O -3.15 1.31 -0.05; Ir 2.23 2.16 1.54; O 3.13 -1.50 -0.06", "strain energy of the fixed cell, eV": 0.17}}}, "compared": {"Ir-rich": {"lowest of these sites": {"r²SCAN": "Ir site", "PBEsol": "Ir site", "RPBE": "Ir site", "optB86b-vdW": "Ir site"}, "each route's highest saddle over the guest on its lowest site, eV": {"as an interstitial": {"r²SCAN": 6.69, "PBEsol": 6.89, "RPBE": 6.8, "optB86b-vdW": 6.83}, "by Ir vacancies": {"r²SCAN": 7.53, "PBEsol": 6.51, "RPBE": 5.44, "optB86b-vdW": 6.52}}, "lowest of these routes": {"r²SCAN": "as an interstitial", "PBEsol": "by Ir vacancies", "RPBE": "by Ir vacancies", "optB86b-vdW": "by Ir vacancies"}}, "O-rich": {"lowest of these sites": {"r²SCAN": "Ir site", "PBEsol": "Ir site", "RPBE": "Ir site", "optB86b-vdW": "Ir site"}, "each route's highest saddle over the guest on its lowest site, or in a pair with a vacancy where that lies lower, eV": {"as an interstitial": {"r²SCAN": 10.61, "PBEsol": 11.24, "RPBE": 10.19, "optB86b-vdW": 11.38}, "by Ir vacancies": {"r²SCAN": 5.74, "PBEsol": 5.55, "RPBE": 5.19, "optB86b-vdW": 5.4}}, "such a pair's depth under the lowest site, with its vacancy paid for and with no clusters, eV": {"on Ir sites": {"r²SCAN": 1.06, "PBEsol": 1.69, "RPBE": 1.57, "optB86b-vdW": 1.72}}, "lowest of these routes": {"r²SCAN": "by Ir vacancies", "PBEsol": "by Ir vacancies", "RPBE": "by Ir vacancies", "optB86b-vdW": "by Ir vacancies"}}}, "notes_on_the_results": {"doubts": ["The route by Ir vacancies has doubts, which its own record lists."]}, "run_times": ["r²SCAN relaxation of the perfect supercell, in our DFT code (144 atoms): 59 s on 16 vCPUs (AMD EPYC).", "r²SCAN single points at the full cutoff, on the fine mesh with a search for lower electronic states, and on the coarse mesh, in our DFT code, 6 runs (144 to 145 atoms): 408 to 1,120 s each on 32 vCPUs (AMD EPYC, Intel Xeon).", "single points in PBEsol, RPBE, optB86b-vdW, in our DFT code, 3 runs (144 to 145 atoms): 159 to 6,594 s each on 8 vCPUs (AMD EPYC, Intel Xeon).", "relaxations of a reference crystal or molecule in each functional, in our DFT code, 8 runs (1 to 6 atoms): 8 to 46 s each on 8 vCPUs (AMD EPYC).", "a search for single sites' forms with the learned potential PET-MAD-S 1.6, which only proposes structures (144 atoms): 189 s on 4 vCPUs (AMD EPYC).", "r²SCAN relaxations of one site, in our DFT code (144 atoms): 1,409 s on 8 vCPUs (Intel Xeon).", "a search for forms and paths with the learned potential PET-MAD-S 1.6, which only proposes structures (145 atoms): 1,692 s on 8 vCPUs (AMD EPYC).", "a stretch of the search for the lowest path, which is many r²SCAN relaxations and elastic bands, in our DFT code, 6 runs (145 atoms): 2 to 7,684 s each on 16 vCPUs (AMD EPYC, Intel Xeon).", "single points in HSE06, in our DFT code (145 atoms): 261 s on one H100."]}